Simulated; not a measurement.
{"formula": "CaTa4O11", "space_group": "P6_322", "property": "the electronic and static permittivities, Born charges and optical vibrations at Γ", "method": {"name": "the dielectric response, starting from the crystal as relaxed in revPBE+D3", "program": "our DFT code", "run_in": "revPBE+D3", "as_run": ["Our DFT code calculated the response to a field and the vibrations at Γ by perturbation theory in revPBE+D3, for the relaxed crystal. The k-mesh may be coarse for the vibrations. It wasn't refined further, since a small error in their forces would change the static permittivity by under 4%."], "by_quantity": ["birefringence: revPBE+D3, of the electrons alone, at long wavelengths; in size", "refractive index: revPBE+D3, of the electrons alone, at long wavelengths"], "in_general": "Perturbation theory gives the electronic permittivity and, except in most magnets, the Born charges. Where it can't take the ground state's functional, another stands in. Harmonic vibrations give the ions' part. Against measurements, r²SCAN's electronic permittivity was typically 5% off (HSE06's 2%), at worst 31% high or 66% low, and the top frequency 3%. Across 120 crystals, r²SCAN's static permittivity was typically 4% off below 20, and 21% above. Our DFT code gives the electrons' response and force constants. A repeat uses VASP. Our own scripts take slopes where runs give only forces or Berry phases, impose symmetry and sum rules, find the modes, and apply Gonze and Lee's formulas."}, "notes": ["Our DFT code calculated the response to a field and the vibrations at Γ by perturbation theory in revPBE+D3, for the relaxed crystal. The k-mesh may be coarse for the vibrations. It wasn't refined further, since a small error in their forces would change the static permittivity by under 4%."], "values": {"electronic_permittivity": 5.12, "static_permittivity": 43.9, "refractive_index": 2.263, "birefringence": 0.064, "lowest_optical_vibration_at_Γ_in_cm⁻¹": 59, "highest_vibration_at_Γ_without_the_longitudinal_shift_in_cm⁻¹": 880, "highest_vibration_at_Γ_with_the_longitudinal_shift_in_cm⁻¹": 889}, "structure": {"cell": {"a": 6.245, "c": 12.316}, "sites": [["Ca", "2c", "1/3", "2/3", 0.25], ["Ta", "2d", "1/3", "2/3", 0.75], ["Ta", "6g", 0.6418, 0, 0], ["O", "4f", "1/3", "2/3", 0.0352], ["O", "6g", 0.2459, 0, 0], ["O", "12i", 0.0544, 0.4293, 0.6565]], "relaxed_in": "revPBE+D3", "starting_structure": "a measured one from the Crystallography Open Database"}, "notes_on_the_results": {"notes": ["Electronic permittivity ε∞, with the ions held: 5.03 in the plane of a and b and 5.32 along c, with a mean of 5.12. Well below the gap and above the vibrations, the mean gives a refractive index of 2.263, and the birefringence is 0.064, with the higher index for a field along c.", "Born charges in e, as means over directions: Ca +2.58, Ta1 +7.64 (principal values +6.39, +6.39 and +10.14), Ta2 +7.17 (principal values +6.19, +6.84 and +8.49), O1 −2.75 (principal values −3.38, −3.38 and −1.48), O2 −2.92 (principal values −5.60, −2.20 and −0.96), O3 −2.91 (principal values −5.72, −1.98 and −1.04).", "Static permittivity, with the ions free and the cell held: 36.6 in the plane of a and b and 58.5 along c, with a mean of 43.9. Of the 38.8 that the ions add to the mean, 7.91 comes from the vibration at 106 cm⁻¹ (kinetic energy 58% Ta, 23% Ca and 19% O), 6.08 from that at 164 cm⁻¹ (48% Ca and 42% O) and 5.87 from that at 112 cm⁻¹ (57% Ta, 31% Ca and 12% O). The polar vibrations' mean frequency, weighted by what each adds and taken over inverse squares, is 150 cm⁻¹.", "Optical vibrations at Γ, without the longitudinal shift, run from 59 to 880 cm⁻¹, and number 93. The lowest one's kinetic energy is 91% Ta, and the highest one's 100% O. With the field that a long polar wave brings, the highest frequency in any direction is 889 cm⁻¹."]}, "run_times": {"this_calculation": ["Our DFT code, revPBE+D3 DFPT Γ-point phonons, permittivity and Born charges with their ground state (32 atoms, 32 k-points, further k-points of its own for the field's response): 57 s on 16 vCPUs (AMD EPYC)."]}}